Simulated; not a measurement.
{"formula": "ScAgAl", "space_group": "P-6m2", "property": "magnetic moments under pressure", "method": {"name": "r²SCAN, from cells of slightly less and more volume with the shape and atoms relaxed, at 0 K", "program": "dft", "known_error": "In our tests of r²SCAN on three strongly magnetic metals, the net moment's fall with pressure was within 12% of the measured one in two of them, but three times too small in YFe₂, and in 29 crystals whose d ln m/d ln V was 1 or more, another meta-GGA found no magnetic order in half, and typically differed by a factor of two in the rest."}, "caution": "The crystal's structure or ground state is in some doubt; see the notes after the results.", "structure": {"cell": {"a": 4.52, "c": 3.183}, "sites": [["Sc", "1a", 0, 0, 0], ["Ag", "1d", "1/3", "2/3", 0.5], ["Al", "1f", "2/3", "1/3", 0.5]], "relaxed_in": "r²SCAN", "starting_structure": "a calculated one from the Alexandria database"}, "values": {"log_moment_slope_with_log_volume": -1.28, "hydrostatic_bulk_modulus_GPa": 87.9}, "ground_state": {"method": "r²SCAN", "program": "dft", "energy_above_hull_meV_per_atom": 23, "magnetic_order": "ferromagnetic"}, "notes_on_the_results": {"notes": ["With 2% less and more volume (steps of 0.02 in ln V), and the shape and atoms relaxed, in the same magnetic order, the pressure changes by +1.83 and −1.68 GPa, which is a bulk modulus of 87.9 GPa. Each 1% of volume changes a by 0.24% and c by 0.52%.", "The integral of the spin density's size, which is 0.09 μB per atom, changes by +2.49% when squeezed and by −2.65% when stretched, so d ln m/d ln V is −1.28. The net moment changes by +0.008 and −0.009 μB per formula unit.", "The remaining notes are on the crystal's structure and ground state.", "Learned potentials relaxed some other structures of this formula and put them higher, and DFT didn't calculate them, so one may still be lower.", "DFT often gives a metal weak moments that the real one lacks, so this one's may not be real."]}, "run_times": {"this_property": ["r²SCAN relaxation in a fixed cell, 7 runs (3 atoms, 4,725 k-points, spin-polarised, 1 step): 9 to 16 s each on 16 vCPUs, summing to 82 s."]}}